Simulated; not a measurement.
{"formula": "MgCdTe2", "space_group": "P-4m2", "property": "surface energy and band edges", "of": {"face": "(0 0 1)", "termination": "half a plane of Cd, with Te at 1.65 Å beneath it as cut"}, "method": {"name": "r²SCAN+rVV10 on a slab, with HSE06 for the band edges that are marked so", "program": "dft", "known_error": "In our tests on ten faces, ionisation energies were on average 0.4 eV off in HSE06 and 0.8 in r²SCAN, and up to 1.1 and 1.7 too low (MgO), and seven faces' affinities 0.3 and 0.4 eV off on average, and up to 0.9 and 1.2; the surface energy is untested."}, "notes": ["The cut leaves half of one plane on each side, and a face that ends in a whole plane can have very different values.", "The cut breaks 9.5 Cd–Te (2.83 Å) bonds per nm², for the two new faces together.", "The slab is bare and stoichiometric. A learned potential (PET-OMat) chose its cut and starting positions, from which r²SCAN+rVV10 relaxed it, with its middle held. A reconstruction may have been missed.", "The remaining notes are on the crystal's structure and ground state.", "The gap in r²SCAN+rVV10 is typically 20 to 30% too narrow, by our tests.", "With spin–orbit coupling a gap in r²SCAN+rVV10 is usually too narrow, so it needn't be nearer the real one than the gap without."], "caution": "Some of these results are doubtful; see the notes after them.", "values": {"surface_energy_J_per_m2": 0.46, "ionisation_energy_eV": 5.73, "electron_affinity_eV": 3.72, "ionisation_energy_hse06_eV": 5.93, "electron_affinity_hse06_eV": 3.57, "gap_at_face_eV": 2.01, "tensile_surface_stress_averaged_over_directions_N_per_m": 0.0, "outer_atoms_move_out_from_slab_middle_A": {"Cd": -1.52}}, "structure": {"cell": {"a": 4.589, "c": 6.454}, "sites": [["Mg", "1a", 0, 0, 0], ["Cd", "1c", 0.5, 0.5, 0.5], ["Te", "2g", 0, 0.5, 0.2445]], "relaxed_in": "r²SCAN+rVV10", "starting_structure": "a calculated one from the Materials Project", "slab": {"atoms": 24, "thickness_A": 19.4, "surface_cell": {"a": 6.49, "b": 6.49, "gamma": 90.0}}}, "ground_state": {"method": "r²SCAN+rVV10", "program": "dft", "energy_above_hull_meV_per_atom": 3, "magnetic_order": "none"}, "notes_on_the_results": {"notes": ["Relaxing moves Cd atoms by up to 1.5 Å, so the values are of a face that has rearranged, and may no longer end as it was cut.", "The values leave out spin–orbit coupling, which takes the crystal's gap from 2.01 to 1.76 eV, and can move both band edges."]}, "run_times": {"this_property": ["The learned potential PET-OMat, first guess at the structure, which DFT may not use (4 atoms): 9 s on 4 vCPUs (Intel Xeon).", "The learned potential PET-OMat, screening and relaxations of candidate slabs, 3 runs (at most 128 atoms): from 26 s (1 face) to 2.3 min (12 faces) on 16 vCPUs (AMD EPYC), summing to 3.2 min.", "r²SCAN+rVV10 single point, 4 runs (cell with vacuum): from 16 s (20 atoms, 20 k-points) to 42 s (40 atoms, 12 k-points) on 16 vCPUs, summing to 2.2 min.", "r²SCAN+rVV10 single point, 13 runs: from 10 s (4 atoms, 120 k-points) to 67 s (28 atoms, 12 k-points, cell with vacuum) on 4 vCPUs, summing to 6.6 min.", "r²SCAN+rVV10 relaxation in a fixed cell, 2 runs (cell with vacuum, 4 steps): 56 s (12 atoms, 12 k-points) and 74 s (16 atoms, 9 k-points) on 4 vCPUs.", "r²SCAN+rVV10 relaxation in a fixed cell, 5 runs (cell with vacuum): from 17 s (24 atoms, 9 k-points, 5 steps) to 94 s (40 atoms, 8 k-points, 7 steps) on 16 vCPUs (AMD EPYC), summing to 3.7 min.", "r²SCAN+rVV10 relaxation in a fixed cell (28 atoms, 6 k-points, cell with vacuum, 4 steps): 4 s on one H100 GPU.", "r²SCAN+rVV10 single point with band energies, 4 runs (cell with vacuum): from 21 s (20 atoms, 20 k-points, bands at 22 k-points) to 91 s (40 atoms, 10 k-points, bands at 18 k-points) on 16 vCPUs (AMD EPYC), summing to 3.6 min.", "r²SCAN+rVV10 single point with band energies (4 atoms, 64 k-points, bands at 1 k-point): 5 s on 4 vCPUs (AMD EPYC).", "HSE06 single point with band energies (4 atoms, 64 k-points, bands at 1 k-point): 10 s on 16 vCPUs (AMD EPYC).", "HSE06 single point, 4 runs (cell with vacuum): from 1.8 min (12 atoms, 6 k-points) to 19 min (28 atoms, 4 k-points) on 16 vCPUs (AMD EPYC), summing to 28 min.", "Together these used 12 vCPU-hours and 4 s of an H100.", "These runs were for 4 cuts of its faces together."]}}